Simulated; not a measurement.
{"series": "CH3OH* → CH3O* + H* on Rh(211)", "what_changes": "the layer that covers the face", "about": "These values are gathered from the members' own records, and the series may have further members that aren't given here. A pair of members is compared in the methods that have both. The methods disagree on it if two put it in opposite orders, each by more than any stated margin, and it's otherwise too close to tell if one is within that margin. Signs are counted likewise. A percentage is null where the mean size is within the margin. Agreement between methods doesn't show that they're right.", "quantities": [{"quantity": "the top above the free molecule, in eV", "methods_and_checks": ["Plane-wave PAW DFT. rev-vdW-DF2 made the structures and vibrations, from starts that learned potentials proposed, and r²SCAN+rVV10, optB88-vdW and RPBE are single points on those structures. optB88-vdW is close kin to rev-vdW-DF2, so their agreement shows little. RPBE has no dispersion, so it binds large fragments too weakly, to the slab and to each other. A star marks what is adsorbed. Energies are electronic, with no zero-point energy unless they say so. PET-MAD ran with D3 dispersion. A covered cell keeps its whole layer, and no barrier to getting through that is counted. Against 15 barriers of small molecules on Ru, Rh, Ir and NiAl, derived from measurements (three are those of functionals that match molecular beams, one of them RPBE), the mean absolute error was 0.41 eV (46% of the mean size) in rev-vdW-DF2, 0.50 (55%) in r²SCAN+rVV10, 0.35 (39%) in optB88-vdW and 0.16 (18%) in RPBE. On average rev-vdW-DF2 put the 7 from the gas 0.56 eV (77%) too low, the 5 splittings on the surface 0.29 eV (31%) too low and the 3 recombinations 0.28 eV (22%) too high. In rev-vdW-DF2, 29 differences between them of over 0.2 eV (0.87 on average) were 58% off, and 86% had the right sign. So rev-vdW-DF2 missed our pass mark (0.2 eV and 25%, with differences under 50% off and 85% right in sign). RPBE met it. Trends between faces are barely tested. No measured case had a halogen, a precursor or a large ligand, or was on Mo or a silicide. That check is of clean faces. Among spectators only two values were checked, water's binding among O on Ru and CO's barrier to burning among O on Rh (with 0.44 of a layer, against the measured 0.5), and the mean absolute error was 0.18 eV (20% of the mean size) in rev-vdW-DF2, 0.33 (37%) in r²SCAN+rVV10, 0.18 (21%) in optB88-vdW and 0.27 (30%) in RPBE. These are too few for a pass."], "members": [{"member": "none", "rev-vdW-DF2": -0.31, "r²SCAN+rVV10": -0.44, "optB88-vdW": -0.28, "RPBE": 0.51}, {"member": "(Cp)*, 3 in the cell, or 1.7 a nm² (Cp is cyclopentadienyl, C5H5)", "note": "Its own record lists doubts.", "rev-vdW-DF2": -0.14, "r²SCAN+rVV10": -0.29, "optB88-vdW": -0.14, "RPBE": 0.71}, {"member": "(EtCp)*, 3 in the cell, or 1.7 a nm² (EtCp is ethylcyclopentadienyl, C7H9)", "note": "Its own record lists doubts.", "rev-vdW-DF2": -0.19, "r²SCAN+rVV10": -0.32, "optB88-vdW": -0.18, "RPBE": 0.7}, {"member": "(MeCp)*, 3 in the cell, or 1.7 a nm² (MeCp is methylcyclopentadienyl, C6H7)", "note": "Its own record lists doubts. ", "rev-vdW-DF2": -0.24, "r²SCAN+rVV10": -0.36, "optB88-vdW": -0.23, "RPBE": 0.6}, {"member": "acac*, 3 in the cell, or 1.7 a nm² (acac is acetylacetonate, C5H7O2)", "note": "Its own record lists doubts.", "rev-vdW-DF2": -0.23, "r²SCAN+rVV10": -0.38, "optB88-vdW": -0.24, "RPBE": 0.72}, {"member": "hfac*, 3 in the cell, or 1.7 a nm² (hfac is hexafluoroacetylacetonate, C5HO2F6)", "note": "Its own record lists doubts. ", "rev-vdW-DF2": -0.19, "r²SCAN+rVV10": -0.28, "optB88-vdW": -0.22, "RPBE": 0.55}, {"member": "CH2CHCH2*, 3 in the cell, or 2.8 a nm²", "note": "Its own record lists doubts.", "rev-vdW-DF2": 0.08, "r²SCAN+rVV10": -0.06, "optB88-vdW": 0.04, "RPBE": 1.09}, {"member": "Cl*, 6 in the cell, or 5.6 a nm²", "note": "Its own record lists doubts.", "rev-vdW-DF2": 0.19, "r²SCAN+rVV10": 0.08, "optB88-vdW": 0.15, "RPBE": 1.14}, {"member": "CO*, 10 in the cell, or 9.4 a nm²", "note": "Its own record lists doubts. ", "rev-vdW-DF2": 0.13, "r²SCAN+rVV10": -0.01, "optB88-vdW": 0.2, "RPBE": 1.49}], "agreement": {"margin": 0.05, "all methods but RPBE": {"on_each_member's_sign": {"agree": 7, "disagree": 1, "too_close_to_tell": 1}, "on_each_pair's_order": {"agree": 24, "disagree": 0, "too_close_to_tell": 12}}, "all methods": {"on_each_member's_sign": {"agree": 1, "disagree": 7, "too_close_to_tell": 1}, "on_each_pair's_order": {"agree": 21, "disagree": 2, "too_close_to_tell": 13}}, "r²SCAN+rVV10 against rev-vdW-DF2": {"on_each_member's_sign": {"agree": 7, "disagree": 1, "too_close_to_tell": 1}, "on_each_pair's_order": {"agree": 27, "disagree": 0, "too_close_to_tell": 9}, "mean_difference": -0.129, "mean_absolute_difference_as_percent_of_the_mean_size": 68.2, "mean_absolute_difference_in_changes_between_members_as_percent_of_their_mean_size": 10.8}, "optB88-vdW against rev-vdW-DF2": {"on_each_member's_sign": {"agree": 8, "disagree": 0, "too_close_to_tell": 1}, "on_each_pair's_order": {"agree": 24, "disagree": 0, "too_close_to_tell": 12}, "mean_difference": 0.0, "mean_absolute_difference_as_percent_of_the_mean_size": 14.1, "mean_absolute_difference_in_changes_between_members_as_percent_of_their_mean_size": 19.8}, "RPBE against rev-vdW-DF2": {"on_each_member's_sign": {"agree": 3, "disagree": 6}, "on_each_pair's_order": {"agree": 23, "disagree": 1, "too_close_to_tell": 12}, "mean_difference": 0.934, "mean_absolute_difference_as_percent_of_the_mean_size": 494.7, "mean_absolute_difference_in_changes_between_members_as_percent_of_their_mean_size": 89.2}}}]}